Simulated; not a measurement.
{"formula": "BaMo2TeO9", "space_group": "P2_1", "property": "elastic stiffness", "method": {"name": "r²SCAN, from the stresses under strains of about 1% with the atoms relaxed, at 0 K", "program": "dft", "known_error": "In our tests of r²SCAN on semiconductors and insulators without moments, the bulk modulus was typically 6% from the measured one (167 crystals), and the shear modulus 4%, mostly too high (57)."}, "notes": ["The constants are the independent ones, in Voigt's notation, with x along a and y in the plane of a and b.", "The first three moduli are a polycrystal's, as Hill's means of Reuss's and Voigt's bounds, and they give the sound speeds and the Debye temperature. The hydrostatic bulk modulus is a single crystal's, in the limit of zero pressure. The minimum conductivity is Cahill's estimate of what vibrations alone would carry in the same solid fully disordered, at high temperature, and isn't the crystal's.", "An elastically stable crystal can still have unstable vibrations.", "The values leave out spin–orbit coupling.", "The remaining notes are on the crystal's structure and ground state.", "In a wide-gap oxide of Ti, V, Nb, Ta, Mo or W, the gap in r²SCAN is typically 0 to 15% below the measured edge of absorption, by our tests."], "values": {"bulk_modulus_GPa": 57.0, "shear_modulus_GPa": 30.0, "young_modulus_GPa": 76.5, "poisson_ratio": 0.28, "elastically_stable": true, "elastic_constants_GPa": {"C11": 78.0, "C12": 32.4, "C13": 31.8, "C22": 116, "C23": 47.0, "C33": 110, "C44": 35.0, "C55": 27.5, "C66": 25.9, "C15": 0.3, "C25": 3.7, "C35": -1.8, "C46": -4.1}, "density_g_per_cm3": 5.41, "hydrostatic_bulk_modulus_GPa": 55.5, "bulk_modulus_bounds_GPa": [55.5, 58.4], "shear_modulus_bounds_GPa": [29.5, 30.5], "universal_anisotropy_index": 0.23, "bulk_over_shear_modulus": 1.9, "young_moduli_along_x_y_z_GPa": [65.1, 89.7, 85.3], "linear_compressibilities_along_x_y_z_per_TPa": [9.18, 4.2, 4.64], "longitudinal_sound_speed_km_per_s": 4.23, "transverse_sound_speed_km_per_s": 2.35, "mean_sound_speed_km_per_s": 2.62, "debye_temperature_K": 322, "minimum_lattice_thermal_conductivity_W_per_m_K": 0.85}, "structure": {"cell": {"a": 5.566, "b": 7.488, "c": 8.852, "beta": 90.74}, "sites": [["Ba", "2a", 0.2221, 0, 0.4333], ["Mo", "2a", 0.2759, 0.5273, 0.2719], ["Mo", "2a", 0.2893, 0.7065, 0.8254], ["Te", "2a", 0.1168, 0.2682, 0.9227], ["O", "2a", 0.0029, 0.1492, 0.6947], ["O", "2a", 0.0393, 0.4864, 0.8312], ["O", "2a", 0.0484, 0.3492, 0.1289], ["O", "2a", 0.2103, 0.6868, 0.0578], ["O", "2a", 0.211, 0.7237, 0.6343], ["O", "2a", 0.2737, 0.3727, 0.4183], ["O", "2a", 0.4716, 0.9081, 0.8566], ["O", "2a", 0.4844, 0.0495, 0.171], ["O", "2a", 0.4823, 0.6845, 0.3363]], "relaxed_in": "r²SCAN", "starting_structure": "a measured one from the Crystallography Open Database"}, "ground_state": {"method": "r²SCAN", "program": "dft", "energy_above_hull_meV_per_atom": 4, "magnetic_order": "none"}, "run_times": {"this_property": ["r²SCAN relaxation in a fixed cell for the elastic constants, 9 runs (26 atoms, 48 k-points): from 30 s (4 steps) to 84 s (9 steps) on 16 vCPUs (AMD EPYC), summing to 9.4 min."]}}